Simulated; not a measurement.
{"formula": "Ba2LaAlSe5", "space_group": "Cmc2_1", "property": "spin–orbit splittings at the band edges", "method": {"name": "r²SCAN with spin–orbit coupling", "program": "dft", "known_error": "In our tests on 11 semiconductors with no atom heavier than tellurium, r²SCAN's split-off energies were typically 5% under the measured ones (in Carrier and Wei, arXiv:cond-mat/0403409), while its gaps are usually too narrow, and its spin splittings have had only one test against measurement (Sakano et al., arXiv:1205.3005)."}, "notes": ["The bands, and so the gap, were made self-consistent with spin–orbit coupling, with no atom moved.", "The remaining notes are on the crystal's structure and ground state.", "The gap in r²SCAN+rVV10 is typically 20 to 30% too narrow, by our tests."], "structure": {"cell": {"a": 4.285, "b": 18.887, "c": 13.505}, "sites": [["Ba", "4a", 0, 0.117, 0], ["Ba", "4a", 0, 0.1254, 0.3498], ["La", "4a", 0, 0.1996, 0.654], ["Al", "4a", 0, 0.4462, 0.2682], ["Se", "4a", 0, 0.0327, 0.6739], ["Se", "4a", 0, 0.2972, 0.0055], ["Se", "4a", 0, 0.3218, 0.3133], ["Se", "4a", 0, 0.3515, 0.6737], ["Se", "4a", 0, 0.4953, 0.9201]], "relaxed_in": "r²SCAN+rVV10", "starting_structure": "a calculated one from the Alexandria database"}, "values": {"r²SCAN_gap_without_the_coupling_eV": 2.06, "r²SCAN_gap_with_the_coupling_eV": 1.98, "valence_top_at": "Γ", "conduction_bottom_at": "Γ", "valence_spin_splitting_meV": 0, "valence_spin_splitting_coefficient_α_eV_Å": 0.12, "conduction_spin_splitting_meV": 0, "conduction_spin_splitting_coefficient_α_eV_Å": 0.05}, "ground_state": {"method": "r²SCAN+rVV10", "program": "dft", "energy_above_hull_meV_per_atom": 26, "magnetic_order": "none"}, "notes_on_the_results": {"notes": ["Without the coupling, neither edge is a threefold level that lies clear of the other bands, so no split-off energy is given.", "Spins at the valence edge: the band's two branches lie within 1 meV of each other. Near Γ they part by 2αk, with a linear coefficient α of 0.12 eV Å along [0 1 0] and next to nothing across it. The spins keep mostly to one axis, along [1 0 0]. Their component along it makes up 96% of their squared length, with each direction of k weighted by its splitting squared. Rashba's pattern makes up 30% of the spins' squared length, with the same weights.", "Spins at the conduction edge: the band's two branches lie within 1 meV of each other. Near Γ they part by 2αk, with a linear coefficient α of 0.05 eV Å along [1 0 0] and next to nothing across it. The spins keep mostly to one axis, along [0 1 0]. Their component along it makes up 100% of their squared length, with each direction of k weighted by its splitting squared. Rashba's pattern makes up 44% of the spins' squared length, with the same weights."]}, "run_times": {"this_property": ["r²SCAN single point, 2 runs (18 atoms): 18 s (20 k-points) and 44 s (80 k-points) on 4 vCPUs (AMD EPYC).", "r²SCAN single point with band energies (18 atoms, 20 k-points, bands at 54 k-points): 24 s on 16 vCPUs (AMD EPYC).", "r²SCAN single point with band energies (18 atoms, 20 k-points, bands at 10 k-points): 29 s on 4 vCPUs (AMD EPYC).", "r²SCAN+SOC single point with band energies (18 atoms, 20 k-points, with a search for the band edges over many further k-points): 2.6 min on 16 vCPUs (AMD EPYC).", "Together these used 55 vCPU-minutes."]}}